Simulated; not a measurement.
{"formula": "Ba2La3Te6", "space_group": "C2/m", "property": "plasma frequency and Fermi velocity", "method": {"name": "r²SCAN+rVV10", "program": "The DFT code and BoltzTraP2 26.3.1", "known_error": "In our tests on 28 metals, its plasma frequencies missed the measured ones by 13% in the median and were mostly too high, most of all in the magnets Fe and FeSn, at 1.7 and 2.6 times the measured."}, "notes": ["BoltzTraP2 interpolated the bands from 398 irreducible k-points. The sums over the Fermi surface are at 300 K, without spin–orbit coupling. The plasma frequency is Drude's, unscreened. All electrons are taken to have one mean free path λ, which isn't calculated. Correlations that make electrons heavier are left out."], "values": {"plasma_frequency_eV": 2.15, "rms_fermi_velocity_1e5_m_per_s": 4.61, "resistivity_times_mean_free_path_1e-16_ohm_m2": 49.9, "lowest_plasma_frequency_eV": 2.02, "highest_plasma_frequency_eV": 2.27, "resistivity_times_mean_free_path_along_best_axis_1e-16_ohm_m2": 45.1, "resistivity_times_mean_free_path_along_worst_axis_1e-16_ohm_m2": 55.5}, "structure": {"cell": {"a": 8.042, "b": 13.922, "c": 8.424, "beta": 108.51}, "sites": [["Ba", "4g", 0, 0.1669, 0], ["La", "2c", 0, 0, 0.5], ["La", "4h", 0, 0.3339, 0.5], ["Te", "4i", 0.2591, 0, 0.27], ["Te", "8j", 0.244, 0.1655, 0.729]], "relaxed_in": "r²SCAN+rVV10", "starting_structure": "a calculated one from the Alexandria database"}, "ground_state": {"method": "r²SCAN+rVV10", "program": "dft", "energy_above_hull_meV_per_atom": 49, "magnetic_order": "none"}, "notes_on_the_results": {"notes": ["The plasma frequency is 2.27 eV at 10° from the normal to the bc plane, 2.15 along b and 2.02 at 10° from c, with a root mean square of 2.15. On their own k-mesh, these sums have 0.34 states per eV and atom at the Fermi level.", "The resistivity times λ is 45.1 × 10⁻¹⁶ Ω m² at 9° from the normal to the bc plane, 50.2 along b and 55.5 at 9° from c, with a harmonic mean of 49.9."]}, "run_times": {"this_property": ["r²SCAN+rVV10 single point with band energies, 5 runs (11 atoms, 96 k-points): from 16 s (bands at 55 k-points) to 45 s (bands at 398 k-points) on 16 vCPUs (AMD EPYC), summing to 2.9 min.", "BoltzTraP2, band interpolation and Boltzmann transport, 3 runs (11 atoms, 3 bands): from 2 s (55 irreducible k-points) to 3 s (150 irreducible k-points) on 4 vCPUs (AMD EPYC), summing to 7 s.", "Together these used 47 vCPU-minutes."]}}